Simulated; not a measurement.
{"series": "Core levels of the products of the adsorption of H2O2 on Si(111)", "what_changes": "how the surface is ended", "about": "These values are gathered from the members' own records, and the series may have further members that aren't given here. A pair of members is compared in the methods that have both. The methods disagree on it if two put it in opposite orders, each by more than any stated margin, and it's otherwise too close to tell if one is within that margin. Signs are counted likewise. A percentage is null where the mean size is within the margin. Agreement between methods doesn't show that they're right.", "quantities": [{"quantity": "O 1s binding energy from the clean face's vacuum level, in eV", "methods_and_checks": ["Plane-wave PAW DFT in VASP 6.6.1, as the difference of total energies with and without a core hole, corrected on a surface for the hole's periodic images. Each functional takes the same structure, which r²SCAN+rVV10 in our DFT code relaxed, mostly from a learned potential's proposal. Each element's binding energies are tied to one measured line, so the functionals' agreement on their size shows little, and it's their changes between members that test them. The runs have a frozen core, and on our test molecules r²SCAN's 2p shifts of Al, Si, P and S were on average 6 to 7% larger than all-electron PySCF's, by up to 0.6 eV, and some metals' were off by as large a share or more. A small shift whose initial- and final-state parts nearly cancel can be off by a larger one. A member with unlike atoms of an element gives the sort that its note names. Unless the quantity names an element, that atom can be of another element from one member to the next, as the one that binds comes first. Outside metals each face has its own zero, its vacuum level, so a change of binding energy between faces includes that of their potentials, and spectra wouldn't show it as it stands. Members can differ in their site and coverage, and their own records have the known errors."], "members": [{"member": "Si(111), with one CH₃ on each top Si atom", "note": "1s of O, bonded to 2 Si of the surface", "r²SCAN": 534.84, "HSE06": 534.76, "PBEsol": 534.9}, {"member": "Si(111), with one Cl on each top Si atom", "note": "1s of O, bonded to 2 Si of the surface", "r²SCAN": 536.76, "HSE06": 536.74, "PBEsol": 536.74}, {"member": "Si(111), with one H on each top Si atom", "note": "1s of O in OH, bonded to H, and to Si of the surface", "r²SCAN": 536.64, "HSE06": 536.57, "PBEsol": 536.66}], "agreement": {"margin": 0.1, "all methods": {"on_each_member's_sign": {"agree": 3, "disagree": 0}, "on_each_pair's_order": {"agree": 2, "disagree": 0, "too_close_to_tell": 1}}, "HSE06 against r²SCAN": {"on_each_member's_sign": {"agree": 3, "disagree": 0}, "on_each_pair's_order": {"agree": 3, "disagree": 0}, "mean_difference": -0.0567, "mean_absolute_difference_as_percent_of_the_mean_size": 0.0, "mean_absolute_difference_in_changes_between_members_as_percent_of_their_mean_size": 3.1}, "PBEsol against r²SCAN": {"on_each_member's_sign": {"agree": 3, "disagree": 0}, "on_each_pair's_order": {"agree": 2, "disagree": 0, "too_close_to_tell": 1}, "mean_difference": 0.02, "mean_absolute_difference_as_percent_of_the_mean_size": 0.0, "mean_absolute_difference_in_changes_between_members_as_percent_of_their_mean_size": 4.2}}}, {"quantity": "shift from free H2O2's O bonded to H and O, in eV", "methods_and_checks": ["Plane-wave PAW DFT in VASP 6.6.1, as the difference of total energies with and without a core hole, corrected on a surface for the hole's periodic images. Each functional takes the same structure, which r²SCAN+rVV10 in our DFT code relaxed, mostly from a learned potential's proposal. Each element's binding energies are tied to one measured line, so the functionals' agreement on their size shows little, and it's their changes between members that test them. The runs have a frozen core, and on our test molecules r²SCAN's 2p shifts of Al, Si, P and S were on average 6 to 7% larger than all-electron PySCF's, by up to 0.6 eV, and some metals' were off by as large a share or more. A small shift whose initial- and final-state parts nearly cancel can be off by a larger one. A member with unlike atoms of an element gives the sort that its note names. Unless the quantity names an element, that atom can be of another element from one member to the next, as the one that binds comes first. Outside metals each face has its own zero, its vacuum level, so a change of binding energy between faces includes that of their potentials, and spectra wouldn't show it as it stands. Members can differ in their site and coverage, and their own records have the known errors."], "members": [{"member": "Si(111), with one CH₃ on each top Si atom", "note": "1s of O, bonded to 2 Si of the surface; counted from free H2O2's O bonded to H and O", "r²SCAN": -6.04, "HSE06": -6.14, "PBEsol": -6.07}, {"member": "Si(111), with one Cl on each top Si atom", "note": "1s of O, bonded to 2 Si of the surface; counted from free H2O2's O bonded to H and O", "r²SCAN": -4.11, "HSE06": -4.15, "PBEsol": -4.23}, {"member": "Si(111), with one H on each top Si atom", "note": "1s of O in OH, bonded to H, and to Si of the surface; counted from free H2O2's O bonded to H and O", "r²SCAN": -4.24, "HSE06": -4.33, "PBEsol": -4.31}], "agreement": {"margin": 0.1, "all methods": {"on_each_member's_sign": {"agree": 3, "disagree": 0}, "on_each_pair's_order": {"agree": 2, "disagree": 0, "too_close_to_tell": 1}}, "HSE06 against r²SCAN": {"on_each_member's_sign": {"agree": 3, "disagree": 0}, "on_each_pair's_order": {"agree": 3, "disagree": 0}, "mean_difference": -0.0767, "mean_absolute_difference_as_percent_of_the_mean_size": 1.6, "mean_absolute_difference_in_changes_between_members_as_percent_of_their_mean_size": 3.1}, "PBEsol against r²SCAN": {"on_each_member's_sign": {"agree": 3, "disagree": 0}, "on_each_pair's_order": {"agree": 2, "disagree": 0, "too_close_to_tell": 1}, "mean_difference": -0.0733, "mean_absolute_difference_as_percent_of_the_mean_size": 1.5, "mean_absolute_difference_in_changes_between_members_as_percent_of_their_mean_size": 4.7}}}, {"quantity": "shift from the substrate's own line, of a surface atom that the species has changed, in eV", "methods_and_checks": ["Plane-wave PAW DFT in VASP 6.6.1, as the difference of total energies with and without a core hole, corrected on a surface for the hole's periodic images. Each functional takes the same structure, which r²SCAN+rVV10 in our DFT code relaxed, mostly from a learned potential's proposal. Each element's binding energies are tied to one measured line, so the functionals' agreement on their size shows little, and it's their changes between members that test them. The runs have a frozen core, and on our test molecules r²SCAN's 2p shifts of Al, Si, P and S were on average 6 to 7% larger than all-electron PySCF's, by up to 0.6 eV, and some metals' were off by as large a share or more. A small shift whose initial- and final-state parts nearly cancel can be off by a larger one. A member with unlike atoms of an element gives the sort that its note names. Unless the quantity names an element, that atom can be of another element from one member to the next, as the one that binds comes first. Outside metals each face has its own zero, its vacuum level, so a change of binding energy between faces includes that of their potentials, and spectra wouldn't show it as it stands. Members can differ in their site and coverage, and their own records have the known errors."], "members": [{"member": "Si(111), with one CH₃ on each top Si atom", "note": "2p3/2 of surface Si bonded to C and 2 Si, and to O of the species", "r²SCAN": 0.88, "HSE06": 0.82, "PBEsol": 0.75}, {"member": "Si(111), with one Cl on each top Si atom", "note": "2p3/2 of surface Si bonded to Cl and 2 Si, and to O of the species", "r²SCAN": 1.41, "HSE06": 1.37, "PBEsol": 1.24}, {"member": "Si(111), with one H on each top Si atom", "note": "2p3/2 of surface Si bonded to 2 Si, and to 2 O of the species", "r²SCAN": 1.54, "HSE06": 1.53, "PBEsol": 1.37}], "agreement": {"margin": 0.1, "all methods": {"on_each_member's_sign": {"agree": 3, "disagree": 0}, "on_each_pair's_order": {"agree": 3, "disagree": 0}}, "HSE06 against r²SCAN": {"on_each_member's_sign": {"agree": 3, "disagree": 0}, "on_each_pair's_order": {"agree": 3, "disagree": 0}, "mean_difference": -0.0367, "mean_absolute_difference_as_percent_of_the_mean_size": 2.9, "mean_absolute_difference_in_changes_between_members_as_percent_of_their_mean_size": 7.6}, "PBEsol against r²SCAN": {"on_each_member's_sign": {"agree": 3, "disagree": 0}, "on_each_pair's_order": {"agree": 3, "disagree": 0}, "mean_difference": -0.157, "mean_absolute_difference_as_percent_of_the_mean_size": 12.3, "mean_absolute_difference_in_changes_between_members_as_percent_of_their_mean_size": 6.1}}}]}